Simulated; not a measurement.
{"formula": "Sr3AuIn3Ge2", "space_group": "P-62m", "property": "plasma frequency and Fermi velocity", "method": {"name": "r²SCAN", "program": "The DFT code and BoltzTraP2 26.3.1", "known_error": "In our tests on 28 metals, its plasma frequencies missed the measured ones by 13% in the median and were mostly too high, most of all in the magnets Fe and FeSn, at 1.7 and 2.6 times the measured."}, "notes": ["BoltzTraP2 interpolated the bands from 96 irreducible k-points. The sums over the Fermi surface are at 300 K, without spin–orbit coupling. The plasma frequency is Drude's, unscreened. All electrons are taken to have one mean free path λ, which isn't calculated. Correlations that make electrons heavier are left out."], "structure": {"cell": {"a": 7.626, "c": 4.665}, "sites": [["Sr", "3f", 0.4175, 0, 0], ["Au", "1a", 0, 0, 0], ["In", "3g", 0.7559, 0, 0.5], ["Ge", "2d", "1/3", "2/3", 0.5]], "relaxed_in": "r²SCAN", "starting_structure": "a calculated one from the Alexandria database"}, "values": {"plasma_frequency_eV": 2.77, "rms_fermi_velocity_1e5_m_per_s": 6.02, "resistivity_times_mean_free_path_1e-16_ohm_m2": 40.2, "lowest_plasma_frequency_eV": 2.53, "highest_plasma_frequency_eV": 3.19, "resistivity_times_mean_free_path_along_best_axis_1e-16_ohm_m2": 30.0, "resistivity_times_mean_free_path_along_worst_axis_1e-16_ohm_m2": 48.3}, "ground_state": {"method": "r²SCAN", "program": "dft", "energy_above_hull_meV_per_atom": 18, "magnetic_order": "none"}, "notes_on_the_results": {"notes": ["The plasma frequency is 2.53 eV in the ab plane and 3.19 along c, with a root mean square of 2.77. On their own k-mesh, these sums have 0.21 states per eV and atom at the Fermi level.", "The resistivity times λ is 48.3 × 10⁻¹⁶ Ω m² in the ab plane and 30.0 along c, with a harmonic mean of 40.2."]}, "run_times": {"this_property": ["r²SCAN single point with band energies (9 atoms, 225 k-points, bands at 42 k-points): 24 s on 4 vCPUs (AMD EPYC).", "r²SCAN single point with band energies, 2 runs (9 atoms, 225 k-points): 12 s (bands at 96 k-points) and 23 s (bands at 320 k-points) on 16 vCPUs (AMD EPYC).", "BoltzTraP2, band interpolation and Boltzmann transport, 2 runs (9 atoms, 5 bands): 5 s (96 irreducible k-points) and 8 s (42 irreducible k-points) on 4 vCPUs (AMD EPYC).", "Together these used 12 vCPU-minutes."]}}